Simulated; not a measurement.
{"formula": "FeS6F2", "space_group": "P-1", "property": "effective masses", "method": {"name": "r²SCAN+rVV10 without spin–orbit coupling or phonons, as the bare bands' conductivity masses, averaged over each edge's carriers at 300 K", "program": "The DFT code and BoltzTraP2 26.3.1", "known_error": "We have no test on magnets or on bands as narrow as its holes', whose masses depend strongly on the functional, and whose real carriers often hop as small polarons."}, "notes": ["A carrier's mass is the harmonic mean over directions.", "The distance to the next band is the least at one k-point, among the states within 0.1 eV of the edge.", "The moments are held in their order, which a real crystal may have lost at 300 K. Another order, even of nearly the same energy, can halve or double a heavy mass.", "Values are capped at 50 mₑ. A heavier mass is only rough, and the interpolation's noise can make it far too light.", "The remaining notes are on the crystal's structure and ground state.", "Without a U, the gap in r²SCAN+rVV10 of a compound with moments on an open d shell can be several times too narrow.", "r²SCAN+rVV10 can choose the wrong magnetic order, or give one to a crystal that really has none."], "caution": "Some of these results are doubtful; see the notes after them.", "structure": {"cell": {"a": 3.668, "b": 6.701, "c": 6.993, "alpha": 77.53, "beta": 84.22, "gamma": 84.1}, "sites": [["Fe", "1a", 0, 0, 0], ["S", "2i", 0.0547, 0.757, 0.5738], ["S", "2i", 0.1414, 0.2638, 0.693], ["S", "2i", 0.1706, 0.4828, 0.2332], ["F", "2i", 0.4309, 0.8471, 0.9284]], "relaxed_in": "r²SCAN+rVV10", "starting_structure": "a calculated one from the Alexandria database"}, "values": {"electron_mass_mₑ": 1.1, "electron_masses_by_direction_mₑ": {"at 10° from c": 0.53, "at 13° from the normal to the ac plane": 1.8, "at 17° from the normal to the bc plane": 4.2}, "electron_density_of_states_mass_mₑ": 2.0, "effective_density_of_conduction_states_at_300_K_per_cm3": 7.3e+19, "distance_to_the_next_conduction_band_of_its_spin_eV": 0.38, "hole_mass_mₑ": 12, "hole_masses_by_direction_mₑ": {"at 20° from [1−11]": 5.3, "at 9° from [110]": 19, "at 29° from the normal to the bc plane": "over 50"}, "hole_density_of_states_mass_mₑ": 14, "effective_density_of_valence_states_at_300_K_per_cm3": 1.3e+21, "distance_to_the_next_valence_band_of_its_spin_eV": 0.3}, "ground_state": {"method": "r²SCAN+rVV10", "program": "dft", "energy_above_hull_meV_per_atom": 212, "magnetic_order": "antiferromagnetic"}, "notes_on_the_results": {"notes": ["Holes: 5.33 mₑ at 20° from [1−11], 18.6 at 9° from [110] and 170 at 29° from the normal to the bc plane, with a harmonic mean of 12.1. Their density-of-states mass, with all bands and valleys, is 13.7 mₑ. At the edge's own wavevector, the next band of its spin lies 0.56 eV lower. Among the states within 0.1 eV of the edge, that vertical distance falls to about 0.30 eV.", "HSE06 puts a band edge in another valley, so the masses may differ from these.", "The gap of these bands, 1.23 eV, is well under HSE06's, 2.43, but HSE06 can overstate the gaps of such compounds, so either may be the nearer.", "The magnetic cell is twice as large as the crystal's primitive cell. That folds the bands, so the next band can be the same one, brought from another wavevector."]}, "run_times": {"this_property": ["r²SCAN+rVV10 single point with band energies, 6 runs (18 atoms, 5×5×5 k-mesh, spin-polarised): from 15 s (bands at 1 k-point) to 41 s (bands at 270 k-points) on 16 vCPUs (AMD EPYC), summing to 3.1 min.", "BoltzTraP2, band interpolation and Boltzmann transport (18 atoms, 8 bands, 616 irreducible k-points): 9 s on 4 vCPUs (Intel Xeon).", "Together these used 51 vCPU-minutes."]}}